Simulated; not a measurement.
{"formula": "VMn11Ga2Al2", "space_group": "R-3m", "property": "magnetic ground state among collinear orders", "method": {"name": "r²SCAN", "program": "dft", "known_error": "On metals of V to Ni other than oxides and halides in our tests, it told rightly whether a magnet has a net moment or is an antiferromagnet in 82 of 96, made strong magnets' net moments 14% too large on average, and gave moments to 13 of 22 that have no magnetic order. Its competing phases and elements may have used any of our builds. Put on one zero, their energies agreed within 0.13 meV per atom in nine of ten, but about one magnetic run in fifty ended in another state."}, "notes": ["The moments are spins alone, and a site's is that within a sphere whose radius is about 0.4 of its atom's shortest bond.", "A label such as Mn1 counts that element's sites, in the structure's order.", "Moments that are too large can reverse the polarisation's sign, as they do in iron.", "In our tests r²SCAN made most magnetic metals' net moments too large, a few by over half. A weak moment can be several times too large, and even a large one may not be real.", "r²SCAN's large moments on Mn made several metals' volumes over 5% too large in our tests."], "caution": "Some of these results are doubtful; see the notes after them.", "structure": {"cell": {"a": 4.342, "c": 42.557}, "sites": [["V", "3a", 0, 0, 0], ["Mn", "3b", 0, 0, 0.5], ["Mn", "6c", 0, 0, 0.0618], ["Mn", "6c", 0, 0, 0.1867], ["Mn", "6c", 0, 0, 0.248], ["Mn", "6c", 0, 0, 0.3117], ["Mn", "6c", 0, 0, 0.4361], ["Ga", "6c", 0, 0, 0.3733], ["Al", "6c", 0, 0, 0.1244]], "relaxed_in": "r²SCAN", "starting_structure": "a calculated one, made by putting other elements into a structure from the Materials Project or the Crystallography Open Database and relaxing it with the learned potential PET-OMat"}, "values": {"magnetic_order": "ferrimagnetic", "kind_of_order_is_decided_in_this_method": true, "net_moment_μB_per_formula_unit": 16.05, "magnetisation_T": 0.81, "site_moments_μB": {"V": -2.05, "Mn1": -3.68, "Mn2": 3.7, "Mn3": 3.66, "Mn4": -3.66, "Mn5": 3.63, "Mn6": 3.69, "Ga": -0.06, "Al": -0.07}, "spin_polarisation_at_fermi_level_percent": -3, "list_of_orders": [{"order": "the ground state's order (spins opposed in all of the Mn3–Mn4 pairs at 2.61 Å, all of the Mn4–Mn6 pairs at 2.61 Å, all of the Mn2–V pairs at 2.63 Å, all of the Mn1–Mn3 pairs at 2.65 Å and all of the Mn5–V pairs at 2.67 Å)", "energy_meV_per_magnetic_atom": -167}, {"order": "spins opposed in none of the Mn3–Mn4 pairs at 2.61 Å, all of the Mn4–Mn6 pairs at 2.61 Å, all of the Mn2–V pairs at 2.63 Å, all of the Mn1–Mn3 pairs at 2.65 Å and all of the Mn5–V pairs at 2.67 Å", "energy_meV_per_magnetic_atom": -100}, {"order": "spins opposed in all of the Mn3–Mn4 pairs at 2.61 Å, none of the Mn4–Mn6 pairs at 2.61 Å, all of the Mn2–V pairs at 2.63 Å, all of the Mn1–Mn3 pairs at 2.65 Å and all of the Mn5–V pairs at 2.67 Å", "energy_meV_per_magnetic_atom": -54}, {"order": "Mn opposed to V (spins opposed in none of the Mn3–Mn4 pairs at 2.61 Å, none of the Mn4–Mn6 pairs at 2.61 Å, all of the Mn2–V pairs at 2.63 Å, none of the Mn1–Mn3 pairs at 2.65 Å and all of the Mn5–V pairs at 2.67 Å)", "energy_meV_per_magnetic_atom": 0}]}, "ground_state": {"method": "r²SCAN", "program": "dft", "energy_above_hull_meV_per_atom": 18}, "notes_on_the_results": {"notes": ["By their coarse meshes of k-points, the list's energies can be several meV off.", "The polarisation is averaged over about 0.1 eV, and is negative since it favours the minority spin.", "Spins are opposed in all of the Mn3–Mn4 pairs at 2.61 Å and in all of the Mn4–Mn6 pairs at 2.61 Å.", "This is the lowest state found from 92 collinear starts. The list's distances and energies, per V or Mn atom, are from rougher runs with fewer k-points, on one structure close to the final one. With the two compared states relaxed and with the full k-points, this state lies 122 meV per V or Mn atom below the state that parallel spins led to. Some spins of a parallel start turned over by themselves, so there is no relaxed parallel state to compare with. The list leaves out further states, from −45 up."]}}